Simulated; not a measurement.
{"formula": "FeAl2Cl8", "space_group": "C2/m", "property": "relaxed structure and formation energy", "method": {"name": "r²SCAN+U+rVV10 (U = 2.5 eV on Fe)", "program": "dft", "known_error": "On oxides and halides with a U in our tests, it missed measured formation enthalpies by 0.03 eV per atom and volumes by 2% on average. Its competing phases and elements may have used any of our builds. Put on one zero, their energies agreed within 0.13 meV per atom in nine of ten, but about one magnetic run in fifty ended in another state."}, "notes": ["A learned potential took the relaxation's first steps, and DFT finished it. No distortion of lower symmetry was looked for, except any that an order of spins or orbitals brings, so the crystal may be unstable against one.", "The hull is built from a list of measured and predicted phases of these elements, in the same method. Most of those were relaxed by a learned potential and then loosely by DFT, which in a few left the potential's cell as it was.", "The energies of the metals with a U, and of O₂, F₂ and Cl₂, each have a shift that is fitted to measured formation enthalpies.", "A label such as Cl1 counts that element's sites, in the structure's order.", "The formation energy is relative to Fe's fitted energy, fcc Al and Cl₂'s fitted energy.", "Its gap is called direct or indirect in the zone of the magnetic cell, which is twice as large as the crystal's primitive cell and folds its bands.", "In our tests on five chlorides and bromides, the gap in r²SCAN with a U was up to 1.5 eV too narrow.", "r²SCAN+U+rVV10 can choose the wrong magnetic order, or give one to a crystal that really has none."], "caution": "Some of these results are doubtful; see the notes after them.", "values": {"formation_energy_eV_per_atom": -1.593, "energy_above_hull_meV_per_atom": 27, "band_gap_eV": 3.42, "gap_is_direct": true, "least_direct_gap_eV": 3.42, "density_g_per_cm3": 2.35, "volume_Å3_per_atom": 25.3, "magnetic_order": "antiferromagnetic", "kind_of_order_is_decided_in_this_method": false, "net_moment_μB_per_formula_unit": 0.0, "dimensions_of_bonding": 1, "is_polar": false, "nearest_neighbours_Å": {"Al–Cl": 2.09, "Fe–Cl": 2.49}, "neighbours": {"Fe": "6 Cl (4 at 2.49 and 2 at 2.51 Å) [FeCl₆ octahedron, angles 84 to 96°]", "Al": "4 Cl (1 at 2.09 and 3 at 2.17 Å) [AlCl₄ tetrahedron, angles 100 to 114°]", "Cl1": "1 Al at 2.17 Å and 1 Fe at 2.51 Å (Al–Cl–Fe 127°)", "Cl2": "1 Al at 2.09 Å", "Cl3": "1 Al at 2.17 Å and 1 Fe at 2.49 Å (Al–Cl–Fe 87°)"}, "shortest_distances_of_other_pairs_Å": {"Fe–Al": 3.22}, "lowest_mixture_of_other_formulas": [{"formula": "AlCl3", "space_group": "C2/m", "share_of_atoms": 0.727, "formation_energy_eV_per_atom": -1.772, "structure_is_from": "the Materials Project"}, {"formula": "FeCl2", "space_group": "C2/m", "share_of_atoms": 0.273, "formation_energy_eV_per_atom": -1.217, "structure_is_from": "the Materials Project"}], "energy_above_that_mixture_meV_per_atom": 27}, "structure": {"cell": {"a": 12.54, "b": 7.534, "c": 5.905, "beta": 93.97}, "sites": [["Fe", "2a", 0, 0, 0], ["Al", "4i", 0.1766, 0, 0.63], ["Cl", "4i", 0.167, 0, 0.2609], ["Cl", "4i", 0.3392, 0, 0.7374], ["Cl", "8j", 0.0874, 0.2209, 0.7595]], "relaxed_in": "r²SCAN+U+rVV10 (U = 2.5 eV on Fe)", "before_relaxation": {"source": "a calculated one from the Alexandria database", "space_group": "C2/m", "cell": {"a": 12.176, "b": 9.696, "c": 5.962, "beta": 94.1}, "sites": [["Fe", "2a", 0, 0, 0], ["Al", "4i", 0.1869, 0, 0.6409], ["Cl", "4i", 0.171, 0, 0.273], ["Cl", "4i", 0.3552, 0, 0.7452], ["Cl", "8j", 0.0936, 0.172, 0.7724]]}}, "notes_on_the_results": {"notes": ["The lowest orders that were compared lie within 1 meV per magnetic atom of each other, so in this method the crystal would order only below about 10 K, if at all, unless other pairs of spins couple more strongly.", "The crystal's relaxation moved far from the starting structure.", "Through its 6 Cl, Fe shares edges with 2 Al, and corners with 2 Al. Through its 4 Cl, Al shares an edge with 1 Fe, and a corner with 1 Fe.", "The strongest bonds, judged by their lengths, form chains, and the shortest contact between those is Cl–Cl at 3.70 Å.", "Another structure of this formula, one built by analogy with a form of CoAl₂Cl₈, in space group C2/c, lies 5 meV per atom below the crystal, which counts as a tie, and has nearly the same volume.", "The magnetic order is undecided, since the lowest states are too close to rank with confidence.", "The gap depends on the order: in r²SCAN+U+rVV10 and on the same k-points, another state, with a net moment of 4.0 μB per formula unit, has a gap that is 0.09 eV narrower.", "Occupations of the d shells' natural orbitals, out of 1 for each spin, with U = 2.5 eV on Fe: Fe, majority 1.00 × 5 and minority 0.99, 0.12, 0.10, 0.03 × 2.", "The electrons with a U may settle in several states, and this is the lowest that a search found in this cell."]}, "run_times": {"relaxation_and_ground_state": ["The learned potential PET-OMat, first guess at the structure, which DFT may not use (11 atoms): 10 s on 4 vCPUs (AMD EPYC).", "r²SCAN+U+rVV10 single point, 8 runs (11 atoms): from 7 s (30 k-points, light settings) to 26 s (30 k-points, spin-polarised) on 4 vCPUs (Intel Xeon), summing to 2.1 min.", "r²SCAN+U+rVV10 single point, 13 runs (spin-polarised, light settings): from 4 s (22 atoms, 15 k-points) to 16 s (22 atoms, 48 k-points) on 16 vCPUs, summing to 2.2 min.", "r²SCAN+U+rVV10 search for the lowest filling of the orbitals, 2 runs (spin-polarised, light settings): 57 s (22 atoms, 9 k-points) and 62 s (11 atoms, 8 k-points) on 4 vCPUs (Intel Xeon).", "r²SCAN+U+rVV10 relaxation, 5 runs (spin-polarised): from 10 s (11 atoms, 30 k-points, 2 steps) to 33 s (11 atoms, 30 k-points, 10 steps) on 16 vCPUs, summing to 1.7 min.", "r²SCAN+U+rVV10 single point with band energies, 2 runs (22 atoms, 75 k-points, spin-polarised): 16 s (bands at 48 k-points) and 36 s (bands at 35 k-points) on 16 vCPUs.", "Together these used 93 vCPU-minutes."]}}